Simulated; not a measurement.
{"formula": "CaCu2S2", "space_group": "P-3m1", "property": "point defect", "of": {"defect": "Li on Ca's site"}, "method": {"name": "HSE06 supercell at one k-point, with the atoms held where r²SCAN left them after a search in PBEsol, and corrected for its size", "program": "VASP 6.6.1, with our DFT code for the band gap and the permittivities, and pydefect 0.10.1 for the correction", "known_error": "Only two deep acceptors' levels were checked, which were 0.06 and 0.13 eV deeper than measured."}, "notes": ["Charges from +1 to −1 were calculated, in a supercell of 60 atoms whose images lie 10.1 Å apart. There, at one mean-value k-point, away from Γ, VASP relaxed eight defect structures with PBEsol, and then, with r²SCAN, the best at each charge that the defect held. A relaxation stops, often at its first step in the second functional, once it is predicted to gain under 4 meV more in the first or 8 meV in the second, and that gain is counted. One that runs out of steps may have up to 50 meV left. The size correction (after Kumagai and Oba) uses a static permittivity of 12.3 to 13.0 by axis.", "Only the nearest neighbours are listed, so longer bonds may be left out.", "The remaining notes are on the crystal's structure and ground state.", "r²SCAN puts Cu's and Ag's filled d levels too high, so such a compound's gap is typically 0.6 to 1.1 eV too narrow, and can close."], "caution": "Some of these results are doubtful; see the notes after them.", "structure": {"cell": {"a": 3.894, "c": 6.506}, "sites": [["Ca", "1a", 0, 0, 0], ["Cu", "2d", "1/3", "2/3", 0.3744], ["S", "2d", "1/3", "2/3", 0.7412]], "relaxed_in": "r²SCAN", "starting_structure": "a measured one from the Crystallography Open Database"}, "values": {"host_band_gap_eV": 2.42, "stable_charges": [0, -1], "transition_levels": [{"charges": "0/-1", "above_valence_band_eV": 0.07, "below_conduction_band_eV": 2.35, "kind": "shallow acceptor"}]}, "ground_state": {"method": "r²SCAN", "program": "our DFT code", "energy_above_hull_meV_per_atom": 17, "magnetic_order": "none"}, "notes_on_the_results": {"notes": ["VASP then ran HSE06 on two of the defect's structures and on the perfect cell, with the atoms held. Those are the states that were stable in r²SCAN or might become so, and the hybrid hasn't tested any other charge. The valence-band top is the perfect cell's highest level, moved by r²SCAN's step from its k-point to the true top, and the gap of 2.4 eV is HSE06's by our DFT code.", "As the Fermi level rises through the gap, the defect's charge goes from 0 to −1. (0/−1) is shallow: no deeper state of its hole was found, and a hydrogen-like model with a calculated band mass of 0.75 free-electron masses binds it by roughly 0.065 eV. No positive state was found to be stable in the gap.", "Counting from the valence-band top, the study from r²SCAN's energies, in the same gap, has (0/−1) shallow, about 0.065 eV from the valence-band top by a hydrogen-like model.", "At a charge of −1, it has 6 S at 2.77 to 2.80 Å and 6 Cu at 3.29 to 3.33 Å, where Ca had 6 S at 2.81 Å and 6 Cu at 3.31 Å.", "In HSE06 some of the charge is in a band at a charge of 0, so that state is left out.", "These further numbers aren't settled. A state at a charge of 0 isn't counted, since some of the charge is in a band. If it is counted, then by HSE06's own states, at 0 and −1, (0/−1) lies 0.13 eV above the valence-band top. The energy of so spread a hole depends on the cell. At its one k-point, the perfect crystal's highest filled level lies 0.14 eV below the valence-band top, and the hole gains up to 0.13 eV by exchange with itself.", "A shallow level's depth isn't the hybrid's own, since the model takes its mass and permittivity from the study in r²SCAN. HSE06 often makes so wide a gap too narrow, by a few tenths of an eV or, in the widest, by over 2 eV, so levels may lie further from one edge or both than is given, and one just inside the true gap may be missed.", "The remaining notes are on the crystal's structure and ground state.", "Only estimates put some other structures of this formula higher, so one may still be lower. They rest partly on a stored DFT result in our DFT code's r²SCAN+rVV10, shifted by a fit to the scale of our DFT code's r²SCAN, and partly on a structure that a learned potential relaxed, and DFT didn't."]}, "run_times": {"this_property": ["Our DFT code, r²SCAN single point (5 atoms, 144 k-points): 5 s on 4 vCPUs (AMD EPYC).", "Our DFT code, HSE06 single point with band energies (5 atoms, 144 k-points, bands at 2 k-points): 21 s on 16 vCPUs (AMD EPYC).", "Our DFT code, r²SCAN single point with band energies (5 atoms, 243 k-points, bands at 4 k-points): 5 s on 4 vCPUs (AMD EPYC).", "Our DFT code, r²SCAN DFPT Γ-point phonons, permittivity and Born charges with their ground state (5 atoms, 196 k-points, further k-points of its own for the field's response): 46 s on 4 vCPUs (AMD EPYC).", "pydefect, finite-size charge corrections, 8 runs: 2 s each on 4 vCPUs, summing to 16 s.", "Its runs, timed or not, include those on the perfect crystal, and the semilocal search for the defect's structures."]}}